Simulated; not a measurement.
{"formula": "NiRh2Pd", "space_group": "P4/mmm", "property": "magnetic ground state among collinear orders", "method": {"name": "r²SCAN", "program": "dft", "known_error": "On metals of V to Ni other than oxides and halides in our tests, it told rightly whether a magnet has a net moment or is an antiferromagnet in 82 of 96, made strong magnets' net moments 14% too large on average, and gave moments to 13 of 22 that have no magnetic order. Its competing phases and elements may have used any of our builds. Put on one zero, their energies agreed within 0.13 meV per atom in nine of ten, but about one magnetic run in fifty ended in another state."}, "notes": ["The moments are spins alone, and a site's is that within a sphere whose radius is about 0.4 of its atom's shortest bond.", "Moments that are too large can reverse the polarisation's sign, as they do in iron.", "In our tests r²SCAN made most magnetic metals' net moments too large, a few by over half. A weak moment can be several times too large, and even a large one may not be real."], "caution": "Some of these results are doubtful; see the notes after them.", "values": {"magnetic_order": "ferromagnetic", "kind_of_order_is_decided_in_this_method": false, "net_moment_μB_per_formula_unit": 3.34, "magnetisation_T": 0.72, "site_moments_μB": {"Ni": 1.09, "Rh": 0.98, "Pd": 0.42}, "spin_polarisation_at_fermi_level_percent": -43, "list_of_orders": [{"order": "parallel spins", "energy_meV_per_magnetic_atom": 0}, {"order": "spins opposed in none of the Ni–Ni pairs at 2.67 Å and all of the Rh–Rh pairs at 4.05 Å (0.8 μB on Rh and no moment on Pd)", "energy_meV_per_magnetic_atom": 4.5}, {"order": "spins opposed in half of the Ni–Ni pairs at 2.67 Å (0.7 μB on Ni, no moment on Rh and no moment on Pd)", "energy_meV_per_magnetic_atom": 37}]}, "structure": {"cell": {"a": 2.666, "c": 7.589}, "sites": [["Ni", "1a", 0, 0, 0], ["Rh", "2h", 0.5, 0.5, 0.233], ["Pd", "1b", 0, 0, 0.5]], "relaxed_in": "r²SCAN", "starting_structure": "a calculated one from the Alexandria database"}, "ground_state": {"method": "r²SCAN", "program": "dft", "energy_above_hull_meV_per_atom": 75}, "notes_on_the_results": {"notes": ["By their coarse meshes of k-points, the list's energies can be several meV off.", "The polarisation is averaged over about 0.1 eV, and is negative since it favours the minority spin.", "The magnetic order is undecided, since the lowest states are too close to rank with confidence. One of them has opposed spins and no net moment, and the values are for another.", "This is the lowest state found from 20 collinear starts. The list's distances and energies, per Ni or Rh atom, are from rougher runs with fewer k-points, on the structure relaxed from parallel spins. With the two compared states relaxed and with the full k-points, the best other state lies 1.9 meV per Ni or Rh atom higher. The list leaves out further states, from +40 up.", "The ground state leaves out spin–orbit coupling, which is strong on Rh, and can change or remove the moments, and with them the order and any gap."]}}